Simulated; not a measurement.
{"material": "amorphous Mg₀.₅Sr₀.₅O₀.₆₁N₀.₂₆ on GaN", "family": "amorphous insulators on GaN and silicon carbide", "design": {"channel": "GaN", "host": "Mg", "guest": "Sr", "share": 0.5, "nitrogen": 0.3}, "what": "one periodic stack of amorphous Mg₀.₅Sr₀.₅O₀.₆₁N₀.₂₆ and GaN(0001), with two interfaces", "formula": "Ga120Mg34Sr34H18N140O47", "method": "Quenched from the melt with the learned potential PET-MAD, and partly relaxed in r²SCAN with the channel's inner planes held. The barriers use this stack's line-up, HSE06 edges for the channel, and dielectric-dependent PBE0 edges for the vibrating glass. The channel is two mirrored halves, whose backs are capped with hydrogen and face each other across a gap.", "check_against_measurements": {"summary": "Barriers for holes were compared with 18 photoemission values from three groups, mostly of simple oxides on GaN. A change of insulator within one group's values was 0.63 eV off, against 1.03 eV for predicting no change, but among the metal oxides alone it was hardly better than predicting no change. Barriers for electrons failed the same check (1.6 eV off, no better than no change), and oxynitrides, the interface's own dipole and the other properties are unchecked.", "properties": {"barrier for holes": {"bar": "missed, with an error in a change of 0.63 eV, where 0.5 was allowed and predicting no change gives 1.03", "least_change_taken_as_resolved": "0.65 eV"}}, "failed": {"barrier for electrons": "an error in a change of 1.63 eV, against a bar of 0.50 and 1.60 for predicting no change"}}, "caveats": ["By our own rule, a cell is partly crystallised if its cations' strongest Bragg peak is over half a perfect crystal's. Glassy ones have 0.15 to 0.4 of it, and some lie between.", "The hybrid's gaps of these glasses can miss those of real films by about 2 eV either way. Silica's is 9.9 eV against a measured 8.9 (Afanas'ev and Stesmans, 2000), and MgO's barriers on GaN are 2.3 eV for holes and 0.1 for electrons, against a measured 1.2 and 2.8 (Supardan and colleagues, 2019)."], "why_null": "On GaN, this method put the conduction edge about 3 eV too low for MgO, and 1.5 eV too high for an oxide of Al and Ti, so it gives no barrier for electrons for insulators like those.", "caution": "Some of these results are doubtful; see the notes after them.", "against_photoemission": "This very pair wasn't compared. In the check's MgO on GaN, the insulator's conduction edge over the channel's valence edge is 2.91 eV below one group's measured value, and the barrier for holes is 1.12 eV above one group's measured value. Nitrogen moves the valence edge, and this design may miss by another amount.", "quench_ps": 13.8, "partly_crystallised": false, "strongest_bragg_peak_of_the_cations": 0.167, "barriers_ev": {"electrons": null, "holes": -1.339}, "r2scan_gap_at_one_k_point_ev": 0.817, "largest_force_left_ev_angstrom": 0.052, "structure_from_learned_potential": {"lattice_angstrom": [[9.567, 5.524, 0.0], [-9.567, 5.524, 0.0], [0.0, 0.0, 52.533]], "sites_fractional": [["Ga", 0.0034, 0.4996, 0.5355], ["Ga", 0.1653, 0.8331, 0.5333], ["Ga", 0.9971, 0.998, 0.5343], ["Ga", 0.1664, 0.3245, 0.5381], ["Ga", 0.3317, 0.6616, 0.5337], ["Ga", 0.3368, 0.1625, 0.5378], ["Ga", 0.4994, 0.4951, 0.5348], ["Ga", 0.6678, 0.8343, 0.526], ["Ga", 0.5, 0.9962, 0.5337], ["Ga", 0.6664, 0.3285, 0.535], ["Ga", 0.8346, 0.6638, 0.5259], ["Ga", 0.8375, 0.1692, 0.5356], ["N", 0.1664, 0.6655, 0.5218], ["N", 0.3343, 0.9971, 0.5218], ["N", 0.1678, 0.1612, 0.5228], ["N", 0.3327, 0.4947, 0.5225], ["N", 0.4984, 0.8286, 0.5211], ["N", 0.5019, 0.3309, 0.5224], ["N", 0.6668, 0.665, 0.5216], ["N", 0.8335, 0.0022, 0.5213], ["N", 0.6686, 0.164, 0.5222], ["N", 0.8343, 0.4961, 0.5222], ["N", 0.9986, 0.8327, 0.5208], ["N", 0.0034, 0.3335, 0.5229], ["Ga", 0.1662, 0.6662, 0.4848], ["Ga", 0.3337, 0.0012, 0.485], ["Ga", 0.1687, 0.1678, 0.4858], ["Ga", 0.3319, 0.4979, 0.4854], ["Ga", 0.497, 0.8329, 0.4835], ["Ga", 0.4993, 0.3316, 0.4854], ["Ga", 0.6642, 0.6641, 0.4828], ["Ga", 0.8363, 0.0036, 0.4837], ["Ga", 0.6673, 0.1662, 0.4851], ["Ga", 0.8336, 0.496, 0.484], ["Ga", 0.0026, 0.8361, 0.4834], ["Ga", 0.0018, 0.3335, 0.4856], ["N", 0.0, 0.5, 0.4725], ["N", 0.1667, 0.8333, 0.4725], ["N", 0.0, 0.0, 0.4725], ["N", 0.1667, 0.3333, 0.4725], ["N", 0.3333, 0.6667, 0.4725], ["N", 0.3333, 0.1667, 0.4725], ["N", 0.5, 0.5, 0.4725], ["N", 0.6667, 0.8333, 0.4725], ["N", 0.5, 0.0, 0.4725], ["N", 0.6667, 0.3333, 0.4725], ["N", 0.8333, 0.6667, 0.4725], ["N", 0.8333, 0.1667, 0.4725], ["Ga", 0.0, 0.5, 0.4352], ["Ga", 0.1667, 0.8333, 0.4352], ["Ga", 0.0, 0.0, 0.4352], ["Ga", 0.1667, 0.3333, 0.4352], ["Ga", 0.3333, 0.6667, 0.4352], ["Ga", 0.3333, 0.1667, 0.4352], ["Ga", 0.5, 0.5, 0.4352], ["Ga", 0.6667, 0.8333, 0.4352], ["Ga", 0.5, 0.0, 0.4352], ["Ga", 0.6667, 0.3333, 0.4352], ["Ga", 0.8333, 0.6667, 0.4352], ["Ga", 0.8333, 0.1667, 0.4352], ["N", 0.1667, 0.6667, 0.423], ["N", 0.3333, 1.0, 0.423], ["N", 0.1667, 0.1667, 0.423], ["N", 0.3333, 0.5, 0.423], ["N", 0.5, 0.8333, 0.423], ["N", 0.5, 0.3333, 0.423], ["N", 0.6667, 0.6667, 0.423], ["N", 0.8333, 1.0, 0.423], ["N", 0.6667, 0.1667, 0.423], ["N", 0.8333, 0.5, 0.423], ["N", 0.0, 0.8333, 0.423], ["N", 1.0, 0.3333, 0.423], ["Ga", 0.1667, 0.6667, 0.3858], ["Ga", 0.3333, 1.0, 0.3858], ["Ga", 0.1667, 0.1667, 0.3858], ["Ga", 0.3333, 0.5, 0.3858], ["Ga", 0.5, 0.8333, 0.3858], ["Ga", 0.5, 0.3333, 0.3858], ["Ga", 0.6667, 0.6667, 0.3858], ["Ga", 0.8333, 1.0, 0.3858], ["Ga", 0.6667, 0.1667, 0.3858], ["Ga", 0.8333, 0.5, 0.3858], ["Ga", 0.0, 0.8333, 0.3858], ["Ga", 1.0, 0.3333, 0.3858], ["N", 0.0, 0.5, 0.3736], ["N", 0.1667, 0.8333, 0.3736], ["N", 0.0, 0.0, 0.3736], ["N", 0.1667, 0.3333, 0.3736], ["N", 0.3333, 0.6667, 0.3736], ["N", 0.3333, 0.1667, 0.3736], ["N", 0.5, 0.5, 0.3736], ["N", 0.6667, 0.8333, 0.3736], ["N", 0.5, 0.0, 0.3736], ["N", 0.6667, 0.3333, 0.3736], ["N", 0.8333, 0.6667, 0.3736], ["N", 0.8333, 0.1667, 0.3736], ["Ga", 0.0, 0.5, 0.3363], ["Ga", 0.1667, 0.8333, 0.3363], ["Ga", 0.0, 0.0, 0.3363], ["Ga", 0.1667, 0.3333, 0.3363], ["Ga", 0.3333, 0.6667, 0.3363], ["Ga", 0.3333, 0.1667, 0.3363], ["Ga", 0.5, 0.5, 0.3363], ["Ga", 0.6667, 0.8333, 0.3363], ["Ga", 0.5, 0.0, 0.3363], ["Ga", 0.6667, 0.3333, 0.3363], ["Ga", 0.8333, 0.6667, 0.3363], ["Ga", 0.8333, 0.1667, 0.3363], ["N", 0.1667, 0.6667, 0.3242], ["N", 0.3333, 1.0, 0.3242], ["N", 0.1667, 0.1667, 0.3242], ["N", 0.3333, 0.5, 0.3242], ["N", 0.5, 0.8333, 0.3242], ["N", 0.5, 0.3333, 0.3242], ["N", 0.6667, 0.6667, 0.3242], ["N", 0.8333, 1.0, 0.3242], ["N", 0.6667, 0.1667, 0.3242], ["N", 0.8333, 0.5, 0.3242], ["N", 0.0, 0.8333, 0.3242], ["N", 1.0, 0.3333, 0.3242], ["H", 0.3333, 1.0, 0.3047], ["H", 0.1667, 0.1667, 0.3047], ["H", 0.3333, 0.5, 0.3047], ["H", 0.5, 0.8333, 0.3047], ["H", 0.6667, 0.6667, 0.3047], ["H", 0.6667, 0.1667, 0.3047], ["H", 0.8333, 0.5, 0.3047], ["H", 0.0, 0.8333, 0.3047], ["H", 1.0, 0.3333, 0.3047], ["Ga", 0.0121, 0.5108, 0.9977], ["Ga", 0.1698, 0.8385, 0.0111], ["Ga", 0.0215, 0.0123, 0.9993], ["Ga", 0.1643, 0.3362, 0.0083], ["Ga", 0.3388, 0.673, 0.0115], ["Ga", 0.3102, 0.1528, 0.9973], ["Ga", 0.5021, 0.4975, 0.9955], ["Ga", 0.6715, 0.8358, 0.9951], ["Ga", 0.4904, 0.995, 0.9964], ["Ga", 0.6671, 0.3282, 0.9975], ["Ga", 0.8352, 0.6699, 0.9964], ["Ga", 0.8413, 0.1661, 0.9955], ["N", 0.1691, 0.6696, 0.0149], ["N", 0.3357, 0.0066, 0.0136], ["N", 0.1701, 0.1761, 0.0161], ["N", 0.3364, 0.5025, 0.0123], ["N", 0.508, 0.8379, 0.0128], ["N", 0.4926, 0.3248, 0.0093], ["N", 0.667, 0.6656, 0.0101], ["N", 0.8426, 0.9989, 0.0102], ["N", 0.6671, 0.1611, 0.0101], ["N", 0.8382, 0.5031, 0.0097], ["N", 0.9988, 0.8328, 0.0127], ["N", 0.999, 0.34, 0.012], ["Ga", 0.1636, 0.6641, 0.0523], ["Ga", 0.3388, 0.0055, 0.0505], ["Ga", 0.1671, 0.1652, 0.0517], ["Ga", 0.3361, 0.4981, 0.0511], ["Ga", 0.5075, 0.8401, 0.05], ["Ga", 0.4991, 0.3318, 0.0474], ["Ga", 0.6667, 0.6672, 0.0476], ["Ga", 0.8343, 0.0001, 0.0477], ["Ga", 0.6676, 0.1667, 0.0475], ["Ga", 0.8328, 0.5006, 0.0478], ["Ga", 0.9946, 0.8326, 0.0502], ["Ga", 0.9958, 0.3328, 0.0497], ["N", 0.0, 0.5, 0.0616], ["N", 0.1667, 0.8333, 0.0616], ["N", 0.0, 0.0, 0.0616], ["N", 0.1667, 0.3333, 0.0616], ["N", 0.3333, 0.6667, 0.0616], ["N", 0.3333, 0.1667, 0.0616], ["N", 0.5, 0.5, 0.0616], ["N", 0.6667, 0.8333, 0.0616], ["N", 0.5, 0.0, 0.0616], ["N", 0.6667, 0.3333, 0.0616], ["N", 0.8333, 0.6667, 0.0616], ["N", 0.8333, 0.1667, 0.0616], ["Ga", 0.0, 0.5, 0.0989], ["Ga", 0.1667, 0.8333, 0.0989], ["Ga", 0.0, 0.0, 0.0989], ["Ga", 0.1667, 0.3333, 0.0989], ["Ga", 0.3333, 0.6667, 0.0989], ["Ga", 0.3333, 0.1667, 0.0989], ["Ga", 0.5, 0.5, 0.0989], ["Ga", 0.6667, 0.8333, 0.0989], ["Ga", 0.5, 0.0, 0.0989], ["Ga", 0.6667, 0.3333, 0.0989], ["Ga", 0.8333, 0.6667, 0.0989], ["Ga", 0.8333, 0.1667, 0.0989], ["N", 0.1667, 0.6667, 0.1111], ["N", 0.3333, 1.0, 0.1111], ["N", 0.1667, 0.1667, 0.1111], ["N", 0.3333, 0.5, 0.1111], ["N", 0.5, 0.8333, 0.1111], ["N", 0.5, 0.3333, 0.1111], ["N", 0.6667, 0.6667, 0.1111], ["N", 0.8333, 1.0, 0.1111], ["N", 0.6667, 0.1667, 0.1111], ["N", 0.8333, 0.5, 0.1111], ["N", 0.0, 0.8333, 0.1111], ["N", 1.0, 0.3333, 0.1111], ["Ga", 0.1667, 0.6667, 0.1483], ["Ga", 0.3333, 1.0, 0.1483], ["Ga", 0.1667, 0.1667, 0.1483], ["Ga", 0.3333, 0.5, 0.1483], ["Ga", 0.5, 0.8333, 0.1483], ["Ga", 0.5, 0.3333, 0.1483], ["Ga", 0.6667, 0.6667, 0.1483], ["Ga", 0.8333, 1.0, 0.1483], ["Ga", 0.6667, 0.1667, 0.1483], ["Ga", 0.8333, 0.5, 0.1483], ["Ga", 0.0, 0.8333, 0.1483], ["Ga", 1.0, 0.3333, 0.1483], ["N", 0.0, 0.5, 0.1605], ["N", 0.1667, 0.8333, 0.1605], ["N", 0.0, 0.0, 0.1605], ["N", 0.1667, 0.3333, 0.1605], ["N", 0.3333, 0.6667, 0.1605], ["N", 0.3333, 0.1667, 0.1605], ["N", 0.5, 0.5, 0.1605], ["N", 0.6667, 0.8333, 0.1605], ["N", 0.5, 0.0, 0.1605], ["N", 0.6667, 0.3333, 0.1605], ["N", 0.8333, 0.6667, 0.1605], ["N", 0.8333, 0.1667, 0.1605], ["Ga", 0.0, 0.5, 0.1978], ["Ga", 0.1667, 0.8333, 0.1978], ["Ga", 0.0, 0.0, 0.1978], ["Ga", 0.1667, 0.3333, 0.1978], ["Ga", 0.3333, 0.6667, 0.1978], ["Ga", 0.3333, 0.1667, 0.1978], ["Ga", 0.5, 0.5, 0.1978], ["Ga", 0.6667, 0.8333, 0.1978], ["Ga", 0.5, 0.0, 0.1978], ["Ga", 0.6667, 0.3333, 0.1978], ["Ga", 0.8333, 0.6667, 0.1978], ["Ga", 0.8333, 0.1667, 0.1978], ["N", 0.1667, 0.6667, 0.2099], ["N", 0.3333, 1.0, 0.2099], ["N", 0.1667, 0.1667, 0.2099], ["N", 0.3333, 0.5, 0.2099], ["N", 0.5, 0.8333, 0.2099], ["N", 0.5, 0.3333, 0.2099], ["N", 0.6667, 0.6667, 0.2099], ["N", 0.8333, 1.0, 0.2099], ["N", 0.6667, 0.1667, 0.2099], ["N", 0.8333, 0.5, 0.2099], ["N", 0.0, 0.8333, 0.2099], ["N", 1.0, 0.3333, 0.2099], ["H", 0.3333, 1.0, 0.2294], ["H", 0.1667, 0.1667, 0.2294], ["H", 0.3333, 0.5, 0.2294], ["H", 0.5, 0.8333, 0.2294], ["H", 0.6667, 0.6667, 0.2294], ["H", 0.6667, 0.1667, 0.2294], ["H", 0.8333, 0.5, 0.2294], ["H", 0.0, 0.8333, 0.2294], ["H", 1.0, 0.3333, 0.2294], ["Sr", 0.0787, 0.0805, 0.7887], ["Mg", 0.2919, 0.932, 0.6941], ["N", 0.9416, 0.6165, 0.8043], ["Sr", 0.5587, 0.0045, 0.6581], ["O", 0.1774, 0.328, 0.7991], ["O", 0.7143, 0.2978, 0.6629], ["Mg", 0.2733, 0.928, 0.7928], ["Mg", 0.6901, 0.8552, 0.8004], ["O", 0.8072, 0.7044, 0.748], ["O", 0.6492, 0.0315, 0.9136], ["O", 0.208, 0.5742, 0.8536], ["O", 0.7188, 0.1447, 0.7191], ["O", 0.9699, 0.9805, 0.5683], ["Sr", 0.205, 0.2968, 0.6323], ["Mg", 0.1196, 0.6282, 0.7885], ["Sr", 0.1831, 0.6181, 0.8977], ["Mg", 0.3326, 0.9714, 0.5828], ["Sr", 0.1322, 0.8189, 0.9541], ["N", 0.4805, 0.4934, 0.9601], ["O", 0.6513, 0.985, 0.8213], ["Sr", 0.4885, 0.2144, 0.8269], ["Mg", 0.6645, 0.7586, 0.7446], ["Mg", 0.1781, 0.6854, 0.5824], ["O", 0.8277, 0.0811, 0.6616], ["N", 0.4388, 0.9459, 0.9626], ["O", 0.0896, 0.0468, 0.6174], ["N", 0.8211, 0.2402, 0.7854], ["O", 0.9181, 0.1552, 0.8519], ["O", 0.7559, 0.3145, 0.8365], ["Sr", 0.4206, 0.0267, 0.9184], ["Sr", 0.2546, 0.4236, 0.7356], ["N", 0.7302, 0.7597, 0.904], ["Sr", 0.1761, 0.9132, 0.641], ["N", 0.1594, 0.8208, 0.9092], ["Mg", 0.6139, 0.0537, 0.7881], ["O", 0.7335, 0.8726, 0.7132], ["Mg", 0.661, 0.149, 0.5825], ["O", 0.6702, 0.092, 0.6172], ["O", 0.3736, 0.5447, 0.6167], ["N", 0.1522, 0.062, 0.97], ["Mg", 0.1561, 0.1257, 0.5821], ["O", 0.5978, 0.4135, 0.6177], ["Mg", 0.3721, 0.2156, 0.6906], ["O", 0.0093, 0.5122, 0.571], ["Sr", 0.9948, 0.9565, 0.7275], ["O", 0.4674, 0.6078, 0.7551], ["O", 0.2947, 0.8251, 0.611], ["Sr", 0.8969, 0.676, 0.9012], ["Mg", 0.9351, 0.7556, 0.7757], ["O", 0.8719, 0.8436, 0.805], ["Sr", 0.5085, 0.8111, 0.6013], ["N", 0.0021, 0.3752, 0.6257], ["O", 0.5044, 0.9811, 0.5686], ["N", 0.6539, 0.8367, 0.9589], ["Mg", 0.6081, 0.8389, 0.9133], ["O", 0.9076, 0.449, 0.8957], ["Sr", 0.7373, 0.2002, 0.8784], ["Mg", 0.0171, 0.8101, 0.823], ["Mg", 0.6704, 0.6711, 0.946], ["Mg", 0.7348, 0.6247, 0.8149], ["O", 0.2186, 0.0471, 0.7069], ["O", 0.6734, 0.3245, 0.5701], ["Mg", 0.514, 0.3396, 0.5838], ["N", 0.6386, 0.915, 0.7643], ["N", 0.1287, 0.9003, 0.7647], ["Sr", 0.4185, 0.7831, 0.8332], ["Mg", 0.7885, 0.3973, 0.8011], ["O", 0.5236, 0.2826, 0.7174], ["Mg", 0.6548, 0.027, 0.9517], ["Mg", 0.8228, 0.2281, 0.6419], ["Sr", 0.7275, 0.8354, 0.6686], ["Sr", 0.5028, 0.5799, 0.8758], ["N", 0.472, 0.7397, 0.6649], ["Mg", 0.0136, 0.3465, 0.5859], ["O", 0.1481, 0.8286, 0.5681], ["Sr", 0.8345, 0.4598, 0.6063], ["Sr", 0.6928, 0.4579, 0.746], ["Mg", 0.5392, 0.3003, 0.6492], ["Mg", 0.8124, 0.1762, 0.8235], ["Mg", 0.8086, 0.1186, 0.7528], ["Sr", 0.9417, 0.232, 0.7001], ["Mg", 0.031, 0.3299, 0.7749], ["O", 0.4146, 0.686, 0.9095], ["N", 0.4087, 0.2545, 0.9187], ["O", 0.9765, 0.678, 0.6288], ["N", 0.3463, 0.1544, 0.5735], ["Sr", 0.3901, 0.6896, 0.9544], ["N", 0.3824, 0.8544, 0.7225], ["Sr", 0.9632, 0.5308, 0.8499], ["O", 0.397, 0.0802, 0.6659], ["N", 0.4091, 0.3653, 0.6638], ["Sr", 0.9334, 0.5408, 0.668], ["Sr", 0.2488, 0.2832, 0.9428], ["Mg", 0.56, 0.5689, 0.623], ["O", 0.2296, 0.5024, 0.6945], ["Sr", 0.1946, 0.964, 0.8705], ["Sr", 0.9023, 0.9745, 0.9437], ["O", 0.6794, 0.3378, 0.9626], ["Sr", 0.2258, 0.6212, 0.6394], ["Sr", 0.8835, 0.3774, 0.9415], ["Sr", 0.8627, 0.0367, 0.6076], ["O", 0.629, 0.4405, 0.7965], ["O", 0.4618, 0.1115, 0.8707], ["Sr", 0.8106, 0.8931, 0.8558], ["O", 0.0828, 0.5623, 0.9648], ["Sr", 0.9249, 0.7925, 0.5956], ["O", 0.514, 0.5065, 0.5695], ["Sr", 0.1624, 0.3357, 0.8445], ["Mg", 0.6885, 0.2869, 0.7016], ["O", 0.9545, 0.7655, 0.8578], ["Mg", 0.3994, 0.53, 0.6749], ["N", 0.0188, 0.1857, 0.7454], ["O", 0.315, 0.7691, 0.7927], ["O", 0.2036, 0.9739, 0.8241], ["O", 0.3312, 0.6607, 0.5687], ["N", 0.865, 0.1658, 0.9605], ["Mg", 0.3396, 0.4959, 0.581], ["Mg", 0.6013, 0.9415, 0.7223], ["Mg", 0.4179, 0.766, 0.7602], ["Sr", 0.4329, 0.4933, 0.7967], ["Sr", 0.0861, 0.6586, 0.729], ["O", 0.459, 0.0881, 0.7876], ["O", 0.1283, 0.5232, 0.7598], ["O", 0.383, 0.3422, 0.8559], ["N", 0.1668, 0.3144, 0.574], ["N", 0.5899, 0.6845, 0.8287], ["Mg", 0.3336, 0.7127, 0.6936], ["O", 0.8405, 0.1776, 0.5707], ["O", 0.7099, 0.7731, 0.6169], ["Sr", 0.3813, 0.071, 0.7435], ["Mg", 0.4399, 0.2646, 0.8827], ["Mg", 0.5437, 0.3625, 0.9454], ["O", 0.8622, 0.4664, 0.7114], ["O", 0.172, 0.7448, 0.679], ["O", 0.8586, 0.7102, 0.9612]]}, "structure_after_r2scan": {"lattice_angstrom": [[9.567, 5.524, 0.0], [-9.567, 5.524, 0.0], [0.0, 0.0, 52.533]], "sites_fractional": [["Ga", 0.0024, 0.4992, 0.5354], ["Ga", 0.1639, 0.8321, 0.5334], ["Ga", 0.9954, 0.9969, 0.5347], ["Ga", 0.1657, 0.3244, 0.5381], ["Ga", 0.3307, 0.6616, 0.5346], ["Ga", 0.3343, 0.1613, 0.5382], ["Ga", 0.4968, 0.4941, 0.5349], ["Ga", 0.6667, 0.8341, 0.5273], ["Ga", 0.4992, 0.9954, 0.5343], ["Ga", 0.6645, 0.3284, 0.5348], ["Ga", 0.8342, 0.6641, 0.5265], ["Ga", 0.8354, 0.1684, 0.5359], ["N", 0.1659, 0.665, 0.5218], ["N", 0.3337, 0.9967, 0.522], ["N", 0.166, 0.1603, 0.5228], ["N", 0.3317, 0.4956, 0.5224], ["N", 0.4975, 0.8281, 0.5214], ["N", 0.4998, 0.3303, 0.5223], ["N", 0.6656, 0.6646, 0.5217], ["N", 0.8321, 0.0016, 0.5214], ["N", 0.6669, 0.1634, 0.5222], ["N", 0.8332, 0.4962, 0.5221], ["N", 0.9978, 0.8327, 0.5207], ["N", 0.0015, 0.3326, 0.5228], ["Ga", 0.1664, 0.6662, 0.485], ["Ga", 0.3338, 0.0012, 0.4853], ["Ga", 0.1684, 0.1675, 0.486], ["Ga", 0.3316, 0.4982, 0.4856], ["Ga", 0.4969, 0.8328, 0.484], ["Ga", 0.4988, 0.3314, 0.4855], ["Ga", 0.6642, 0.6644, 0.4833], ["Ga", 0.8358, 0.0033, 0.4842], ["Ga", 0.667, 0.1661, 0.4853], ["Ga", 0.8335, 0.4963, 0.4842], ["Ga", 0.0025, 0.8362, 0.4837], ["Ga", 0.0015, 0.3333, 0.4858], ["N", 0.0, 0.5, 0.4725], ["N", 0.1667, 0.8333, 0.4725], ["N", 0.0, 0.0, 0.4725], ["N", 0.1667, 0.3333, 0.4725], ["N", 0.3333, 0.6667, 0.4725], ["N", 0.3333, 0.1667, 0.4725], ["N", 0.5, 0.5, 0.4725], ["N", 0.6667, 0.8333, 0.4725], ["N", 0.5, 0.0, 0.4725], ["N", 0.6667, 0.3333, 0.4725], ["N", 0.8333, 0.6667, 0.4725], ["N", 0.8333, 0.1667, 0.4725], ["Ga", 0.0, 0.5, 0.4352], ["Ga", 0.1667, 0.8333, 0.4352], ["Ga", 0.0, 0.0, 0.4352], ["Ga", 0.1667, 0.3333, 0.4352], ["Ga", 0.3333, 0.6667, 0.4352], ["Ga", 0.3333, 0.1667, 0.4352], ["Ga", 0.5, 0.5, 0.4352], ["Ga", 0.6667, 0.8333, 0.4352], ["Ga", 0.5, 0.0, 0.4352], ["Ga", 0.6667, 0.3333, 0.4352], ["Ga", 0.8333, 0.6667, 0.4352], ["Ga", 0.8333, 0.1667, 0.4352], ["N", 0.1667, 0.6667, 0.423], ["N", 0.3333, 1.0, 0.423], ["N", 0.1667, 0.1667, 0.423], ["N", 0.3333, 0.5, 0.423], ["N", 0.5, 0.8333, 0.423], ["N", 0.5, 0.3333, 0.423], ["N", 0.6667, 0.6667, 0.423], ["N", 0.8333, 1.0, 0.423], ["N", 0.6667, 0.1667, 0.423], ["N", 0.8333, 0.5, 0.423], ["N", 0.0, 0.8333, 0.423], ["N", 1.0, 0.3333, 0.423], ["Ga", 0.1667, 0.6667, 0.3858], ["Ga", 0.3333, 1.0, 0.3858], ["Ga", 0.1667, 0.1667, 0.3858], ["Ga", 0.3333, 0.5, 0.3858], ["Ga", 0.5, 0.8333, 0.3858], ["Ga", 0.5, 0.3333, 0.3858], ["Ga", 0.6667, 0.6667, 0.3858], ["Ga", 0.8333, 1.0, 0.3858], ["Ga", 0.6667, 0.1667, 0.3858], ["Ga", 0.8333, 0.5, 0.3858], ["Ga", 0.0, 0.8333, 0.3858], ["Ga", 1.0, 0.3333, 0.3858], ["N", 0.0, 0.5, 0.3736], ["N", 0.1667, 0.8333, 0.3736], ["N", 0.0, 0.0, 0.3736], ["N", 0.1667, 0.3333, 0.3736], ["N", 0.3333, 0.6667, 0.3736], ["N", 0.3333, 0.1667, 0.3736], ["N", 0.5, 0.5, 0.3736], ["N", 0.6667, 0.8333, 0.3736], ["N", 0.5, 0.0, 0.3736], ["N", 0.6667, 0.3333, 0.3736], ["N", 0.8333, 0.6667, 0.3736], ["N", 0.8333, 0.1667, 0.3736], ["Ga", 0.0, 0.5, 0.3363], ["Ga", 0.1667, 0.8333, 0.3363], ["Ga", 0.0, 0.0, 0.3363], ["Ga", 0.1667, 0.3333, 0.3363], ["Ga", 0.3333, 0.6667, 0.3363], ["Ga", 0.3333, 0.1667, 0.3363], ["Ga", 0.5, 0.5, 0.3363], ["Ga", 0.6667, 0.8333, 0.3363], ["Ga", 0.5, 0.0, 0.3363], ["Ga", 0.6667, 0.3333, 0.3363], ["Ga", 0.8333, 0.6667, 0.3363], ["Ga", 0.8333, 0.1667, 0.3363], ["N", 0.1667, 0.6667, 0.3242], ["N", 0.3333, 1.0, 0.3242], ["N", 0.1667, 0.1667, 0.3242], ["N", 0.3333, 0.5, 0.3242], ["N", 0.5, 0.8333, 0.3242], ["N", 0.5, 0.3333, 0.3242], ["N", 0.6667, 0.6667, 0.3242], ["N", 0.8333, 1.0, 0.3242], ["N", 0.6667, 0.1667, 0.3242], ["N", 0.8333, 0.5, 0.3242], ["N", 0.0, 0.8333, 0.3242], ["N", 1.0, 0.3333, 0.3242], ["H", 0.3333, 1.0, 0.3047], ["H", 0.1667, 0.1667, 0.3047], ["H", 0.3333, 0.5, 0.3047], ["H", 0.5, 0.8333, 0.3047], ["H", 0.6667, 0.6667, 0.3047], ["H", 0.6667, 0.1667, 0.3047], ["H", 0.8333, 0.5, 0.3047], ["H", 0.0, 0.8333, 0.3047], ["H", 1.0, 0.3333, 0.3047], ["Ga", 0.0102, 0.5112, 0.9976], ["Ga", 0.1694, 0.8391, 0.0099], ["Ga", 0.0203, 0.0137, 0.9991], ["Ga", 0.1631, 0.3363, 0.0078], ["Ga", 0.3376, 0.6734, 0.0111], ["Ga", 0.3081, 0.1539, 0.997], ["Ga", 0.5016, 0.5003, 0.9955], ["Ga", 0.6697, 0.838, 0.9951], ["Ga", 0.488, 0.9968, 0.9961], ["Ga", 0.666, 0.3301, 0.9975], ["Ga", 0.8336, 0.6721, 0.9962], ["Ga", 0.841, 0.1685, 0.9953], ["N", 0.1679, 0.6701, 0.0148], ["N", 0.3338, 0.0077, 0.0135], ["N", 0.1689, 0.177, 0.0161], ["N", 0.3353, 0.503, 0.0125], ["N", 0.5058, 0.8392, 0.0127], ["N", 0.4922, 0.3268, 0.0093], ["N", 0.6663, 0.6678, 0.0103], ["N", 0.8418, 0.0007, 0.0102], ["N", 0.6664, 0.163, 0.0101], ["N", 0.8373, 0.5051, 0.0097], ["N", 0.9986, 0.8342, 0.0125], ["N", 0.9985, 0.3412, 0.012], ["Ga", 0.1634, 0.6646, 0.0519], ["Ga", 0.3381, 0.0053, 0.0502], ["Ga", 0.1671, 0.1655, 0.0515], ["Ga", 0.3359, 0.4981, 0.0508], ["Ga", 0.5073, 0.8402, 0.0497], ["Ga", 0.4988, 0.3317, 0.0472], ["Ga", 0.6667, 0.6675, 0.0475], ["Ga", 0.8343, 0.0003, 0.0475], ["Ga", 0.6673, 0.1668, 0.0473], ["Ga", 0.8326, 0.5008, 0.0475], ["Ga", 0.9949, 0.8327, 0.0498], ["Ga", 0.9957, 0.333, 0.0495], ["N", 0.0, 0.5, 0.0616], ["N", 0.1667, 0.8333, 0.0616], ["N", 0.0, 0.0, 0.0616], ["N", 0.1667, 0.3333, 0.0616], ["N", 0.3333, 0.6667, 0.0616], ["N", 0.3333, 0.1667, 0.0616], ["N", 0.5, 0.5, 0.0616], ["N", 0.6667, 0.8333, 0.0616], ["N", 0.5, 0.0, 0.0616], ["N", 0.6667, 0.3333, 0.0616], ["N", 0.8333, 0.6667, 0.0616], ["N", 0.8333, 0.1667, 0.0616], ["Ga", 0.0, 0.5, 0.0989], ["Ga", 0.1667, 0.8333, 0.0989], ["Ga", 0.0, 0.0, 0.0989], ["Ga", 0.1667, 0.3333, 0.0989], ["Ga", 0.3333, 0.6667, 0.0989], ["Ga", 0.3333, 0.1667, 0.0989], ["Ga", 0.5, 0.5, 0.0989], ["Ga", 0.6667, 0.8333, 0.0989], ["Ga", 0.5, 0.0, 0.0989], ["Ga", 0.6667, 0.3333, 0.0989], ["Ga", 0.8333, 0.6667, 0.0989], ["Ga", 0.8333, 0.1667, 0.0989], ["N", 0.1667, 0.6667, 0.1111], ["N", 0.3333, 1.0, 0.1111], ["N", 0.1667, 0.1667, 0.1111], ["N", 0.3333, 0.5, 0.1111], ["N", 0.5, 0.8333, 0.1111], ["N", 0.5, 0.3333, 0.1111], ["N", 0.6667, 0.6667, 0.1111], ["N", 0.8333, 1.0, 0.1111], ["N", 0.6667, 0.1667, 0.1111], ["N", 0.8333, 0.5, 0.1111], ["N", 0.0, 0.8333, 0.1111], ["N", 1.0, 0.3333, 0.1111], ["Ga", 0.1667, 0.6667, 0.1483], ["Ga", 0.3333, 1.0, 0.1483], ["Ga", 0.1667, 0.1667, 0.1483], ["Ga", 0.3333, 0.5, 0.1483], ["Ga", 0.5, 0.8333, 0.1483], ["Ga", 0.5, 0.3333, 0.1483], ["Ga", 0.6667, 0.6667, 0.1483], ["Ga", 0.8333, 1.0, 0.1483], ["Ga", 0.6667, 0.1667, 0.1483], ["Ga", 0.8333, 0.5, 0.1483], ["Ga", 0.0, 0.8333, 0.1483], ["Ga", 1.0, 0.3333, 0.1483], ["N", 0.0, 0.5, 0.1605], ["N", 0.1667, 0.8333, 0.1605], ["N", 0.0, 0.0, 0.1605], ["N", 0.1667, 0.3333, 0.1605], ["N", 0.3333, 0.6667, 0.1605], ["N", 0.3333, 0.1667, 0.1605], ["N", 0.5, 0.5, 0.1605], ["N", 0.6667, 0.8333, 0.1605], ["N", 0.5, 0.0, 0.1605], ["N", 0.6667, 0.3333, 0.1605], ["N", 0.8333, 0.6667, 0.1605], ["N", 0.8333, 0.1667, 0.1605], ["Ga", 0.0, 0.5, 0.1978], ["Ga", 0.1667, 0.8333, 0.1978], ["Ga", 0.0, 0.0, 0.1978], ["Ga", 0.1667, 0.3333, 0.1978], ["Ga", 0.3333, 0.6667, 0.1978], ["Ga", 0.3333, 0.1667, 0.1978], ["Ga", 0.5, 0.5, 0.1978], ["Ga", 0.6667, 0.8333, 0.1978], ["Ga", 0.5, 0.0, 0.1978], ["Ga", 0.6667, 0.3333, 0.1978], ["Ga", 0.8333, 0.6667, 0.1978], ["Ga", 0.8333, 0.1667, 0.1978], ["N", 0.1667, 0.6667, 0.2099], ["N", 0.3333, 1.0, 0.2099], ["N", 0.1667, 0.1667, 0.2099], ["N", 0.3333, 0.5, 0.2099], ["N", 0.5, 0.8333, 0.2099], ["N", 0.5, 0.3333, 0.2099], ["N", 0.6667, 0.6667, 0.2099], ["N", 0.8333, 1.0, 0.2099], ["N", 0.6667, 0.1667, 0.2099], ["N", 0.8333, 0.5, 0.2099], ["N", 0.0, 0.8333, 0.2099], ["N", 1.0, 0.3333, 0.2099], ["H", 0.3333, 1.0, 0.2294], ["H", 0.1667, 0.1667, 0.2294], ["H", 0.3333, 0.5, 0.2294], ["H", 0.5, 0.8333, 0.2294], ["H", 0.6667, 0.6667, 0.2294], ["H", 0.6667, 0.1667, 0.2294], ["H", 0.8333, 0.5, 0.2294], ["H", 0.0, 0.8333, 0.2294], ["H", 1.0, 0.3333, 0.2294], ["Sr", 0.0802, 0.1066, 0.7898], ["Mg", 0.2838, 0.9613, 0.6941], ["N", 0.9363, 0.6401, 0.8039], ["Sr", 0.5578, 0.0263, 0.6594], ["O", 0.1755, 0.353, 0.8003], ["O", 0.7228, 0.3197, 0.6654], ["Mg", 0.2695, 0.9505, 0.7931], ["Mg", 0.6854, 0.8812, 0.8007], ["O", 0.8054, 0.7479, 0.7491], ["O", 0.6495, 0.0432, 0.9136], ["O", 0.2055, 0.5942, 0.8537], ["O", 0.719, 0.1751, 0.7209], ["O", 0.9642, 0.9758, 0.5686], ["Sr", 0.1966, 0.3025, 0.6333], ["Mg", 0.1146, 0.6527, 0.7884], ["Sr", 0.1769, 0.6262, 0.8977], ["Mg", 0.3301, 0.9682, 0.5826], ["Sr", 0.1309, 0.8265, 0.9536], ["N", 0.4776, 0.4994, 0.9602], ["O", 0.6471, 0.0106, 0.8218], ["Sr", 0.4858, 0.242, 0.8271], ["Mg", 0.6648, 0.7994, 0.7441], ["Mg", 0.1727, 0.6834, 0.5831], ["O", 0.8174, 0.0805, 0.659], ["N", 0.436, 0.9505, 0.9624], ["O", 0.0813, 0.0508, 0.6182], ["N", 0.821, 0.2658, 0.7861], ["O", 0.9135, 0.1774, 0.8522], ["O", 0.7486, 0.3388, 0.8361], ["Sr", 0.4167, 0.0302, 0.918], ["Sr", 0.2411, 0.4484, 0.7331], ["N", 0.7266, 0.7693, 0.9051], ["Sr", 0.1811, 0.9234, 0.6396], ["N", 0.155, 0.8293, 0.9089], ["Mg", 0.6095, 0.0801, 0.7885], ["O", 0.7397, 0.9222, 0.7125], ["Mg", 0.6557, 0.1505, 0.5828], ["O", 0.6687, 0.1204, 0.6185], ["O", 0.3643, 0.5422, 0.6182], ["N", 0.151, 0.0668, 0.9701], ["Mg", 0.1493, 0.1242, 0.5827], ["O", 0.5959, 0.4107, 0.6174], ["Mg", 0.3791, 0.2509, 0.6903], ["O", 0.0063, 0.5102, 0.5706], ["Sr", 0.0017, 0.9817, 0.7296], ["O", 0.4687, 0.6309, 0.7526], ["O", 0.2865, 0.8251, 0.6112], ["Sr", 0.892, 0.6857, 0.9004], ["Mg", 0.9321, 0.782, 0.7762], ["O", 0.8689, 0.87, 0.8059], ["Sr", 0.4937, 0.7984, 0.6076], ["N", 0.0014, 0.3688, 0.6242], ["O", 0.5032, 0.9799, 0.569], ["N", 0.6509, 0.8425, 0.9593], ["Mg", 0.6046, 0.8492, 0.9135], ["O", 0.9046, 0.4606, 0.8953], ["Sr", 0.7298, 0.2143, 0.8777], ["Mg", 0.0112, 0.8312, 0.8233], ["Mg", 0.6664, 0.6772, 0.9455], ["Mg", 0.7273, 0.648, 0.8144], ["O", 0.2166, 0.0836, 0.7059], ["O", 0.6692, 0.3256, 0.5696], ["Mg", 0.5099, 0.3385, 0.584], ["N", 0.6294, 0.9409, 0.7644], ["N", 0.1273, 0.9233, 0.7647], ["Sr", 0.4149, 0.8095, 0.8338], ["Mg", 0.7828, 0.4221, 0.7997], ["O", 0.5176, 0.3043, 0.7179], ["Mg", 0.6523, 0.0341, 0.9518], ["Mg", 0.8249, 0.2467, 0.6434], ["Sr", 0.7104, 0.8361, 0.669], ["Sr", 0.5003, 0.5993, 0.8744], ["N", 0.4635, 0.7665, 0.663], ["Mg", 0.0111, 0.3441, 0.5852], ["O", 0.1461, 0.8265, 0.5678], ["Sr", 0.8309, 0.4552, 0.6059], ["Sr", 0.6592, 0.5031, 0.7452], ["Mg", 0.5428, 0.3078, 0.6498], ["Mg", 0.8098, 0.2019, 0.8235], ["Mg", 0.8089, 0.1469, 0.7543], ["Sr", 0.9103, 0.1869, 0.7], ["Mg", 0.0318, 0.3554, 0.7756], ["O", 0.4105, 0.6987, 0.9097], ["N", 0.4002, 0.2512, 0.9201], ["O", 0.9795, 0.6758, 0.6279], ["N", 0.3409, 0.1515, 0.5738], ["Sr", 0.3855, 0.6944, 0.9544], ["N", 0.3757, 0.8817, 0.7217], ["Sr", 0.9585, 0.5496, 0.8491], ["O", 0.3948, 0.1077, 0.6649], ["N", 0.4404, 0.4118, 0.6631], ["Sr", 0.8967, 0.5789, 0.6705], ["Sr", 0.2427, 0.2895, 0.943], ["Mg", 0.5438, 0.5504, 0.6283], ["O", 0.2268, 0.5293, 0.6911], ["Sr", 0.1926, 0.9785, 0.8705], ["Sr", 0.8979, 0.977, 0.9431], ["O", 0.6766, 0.3408, 0.9627], ["Sr", 0.1873, 0.6148, 0.6415], ["Sr", 0.8796, 0.3811, 0.9406], ["Sr", 0.8545, 0.0469, 0.611], ["O", 0.6209, 0.467, 0.7955], ["O", 0.459, 0.1266, 0.8706], ["Sr", 0.8075, 0.913, 0.8556], ["O", 0.08, 0.5631, 0.9647], ["Sr", 0.9096, 0.7934, 0.5982], ["O", 0.5095, 0.5045, 0.5693], ["Sr", 0.1587, 0.3551, 0.8453], ["Mg", 0.6937, 0.3211, 0.7051], ["O", 0.9498, 0.7841, 0.858], ["Mg", 0.3956, 0.5592, 0.6725], ["N", 0.0178, 0.207, 0.7467], ["O", 0.3108, 0.7909, 0.7931], ["O", 0.1975, 0.9949, 0.8243], ["O", 0.3279, 0.6603, 0.5695], ["N", 0.8649, 0.1706, 0.9603], ["Mg", 0.3377, 0.4967, 0.582], ["Mg", 0.5924, 0.9749, 0.7239], ["Mg", 0.4099, 0.7874, 0.76], ["Sr", 0.4241, 0.5234, 0.7956], ["Sr", 0.0756, 0.6841, 0.7294], ["O", 0.4537, 0.1129, 0.7881], ["O", 0.1292, 0.5498, 0.7597], ["O", 0.3787, 0.3595, 0.8583], ["N", 0.1662, 0.3145, 0.5737], ["N", 0.5842, 0.7081, 0.8286], ["Mg", 0.3272, 0.7407, 0.6923], ["O", 0.8351, 0.1761, 0.5708], ["O", 0.7013, 0.7666, 0.6213], ["Sr", 0.3763, 0.0967, 0.744], ["Mg", 0.4353, 0.2763, 0.8841], ["Mg", 0.5385, 0.3651, 0.946], ["O", 0.8396, 0.5173, 0.7137], ["O", 0.1561, 0.7708, 0.6795], ["O", 0.8545, 0.7158, 0.9614]]}, "definitions": "The barrier for holes is the channel's valence edge less the insulator's, and that for electrons is the insulator's conduction edge less the channel's. By our own rule, the glass's valence edge passes over one filled level for every 20 anions, which in oxides usually puts it 0.2 to 0.7 eV under the highest, and with nitrogen can put it further. Its conduction edge passes over up to as many empty levels that are spread over fewer than ten atoms.", "notes_on_the_results": {"known_limit": "Against 12 measured cases on GaN and SiC, ten of this method's conduction edges were within about 0.8 eV, as often high as low. MgO's was about 3 eV too low, and that of an oxide of Al and Ti 1.5 eV too high. So a change in the barrier for electrons between insulators was no better than predicting none. "}, "run_times": ["r²SCAN and HSE06 on the channel's crystal (4 atoms): 11 s on 16 vCPUs (Intel Xeon).", "melt, quench and vibrations of the glass with PET-MAD, 6 runs (116 atoms): 2,055 to 2,595 s each on 4 vCPUs (AMD EPYC).", "r²SCAN relaxation of the glass in the DFT code, 6 runs (116 atoms): 196 to 505 s each on 16 vCPUs (AMD EPYC, Intel Xeon).", "levels of the glass in the DFT code, once with HSE06 and twice with dielectric-dependent PBE0, 5 runs (116 atoms): 352 to 1,604 s each on 16 vCPUs (AMD EPYC, Intel Xeon).", "melt and quench of the insulator on the channel with PET-MAD, 10 runs (303 atoms): 872 to 2,038 s each on 16 vCPUs (AMD EPYC, Intel Xeon).", "r²SCAN relaxation of the stack in the DFT code, 10 runs (393 atoms): 488 to 1,512 s each on 16 vCPUs (AMD EPYC, Intel Xeon)."]}